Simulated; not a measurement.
{"step": "Ni(tmeda)Cl* + AlH(CH3)2Cl* → NiH(tmeda)Cl* + Al(CH3)2Cl*", "abbreviations": {"tmeda": "tetramethylethylenediamine, C6H16N2"}, "face": "NiAl(110)", "about": "Part of a network of reactions for the thermal atomic layer deposition of NiAl on itself. The slab was cut from the crystal at rev-vdW-DF2's lattice (a = 2.881 Å), and is 6.2 Å thick, with its lowest 50% of atoms held and Al and Ni outermost. In rev-vdW-DF2 it had the lowest surface energy of 8 endings of 5 low-index faces that aren't polar, each in its smallest cell, at chemical potentials midway between those of the film's equilibria with its two neighbouring solids. In rev-vdW-DF2's tests of this slab with Cl, CO and an adatom, a finer k-mesh than the energies' moved an energy of adsorption by up to 0.02 eV (1.2%), a wider cell (where the site was the same) by 0.01 eV (1.1%), and more held layers by 0.04 eV (2.9%), where the percentages are of those energies' mean size.", "method": "Plane-wave PAW DFT in our DFT code. rev-vdW-DF2 made the structures and vibrations, from starts that learned potentials proposed, and r²SCAN+rVV10, optB88-vdW and RPBE are single points on those structures. optB88-vdW is close kin to rev-vdW-DF2, so their agreement shows little, and RPBE has no dispersion, so it binds large fragments too weakly. A star marks what is adsorbed. Each fragment is alone in its cell on a clean face, where a film that grows is crowded and rough. Energies are electronic, with no zero-point energy unless they say so. The slab is Al56Ni56, with its lowest 56 atoms held, in a cell of 1.64 nm² by 25 Å, with a dipole correction. Its k-mesh is 2×2 shifted for structures and 3×3 for energies, which are extrapolated from a Gaussian smearing of 0.2 eV. Each energy had a search for lower electronic states. rev-vdW-DF2's also tested for a magnet, and the other methods have spin only where it found one. Wavenumbers are with the slab held still, so by the reduced mass the stretch of a bond to one of its atoms is too low, by up to about half where that atom is much the lighter. Reactants and products are each at their lowest found, and apart, from runs that aren't among those timed here. For a metal complex that any cycle doses, a whole silane, H2, O2, O3 and N2O, that is only among the forms in which it lands from the gas. Atoms count as bonded within 1.22 times the sum of their covalent radii plus 0.1 Å, and hollows of different stacking aren't told apart.", "search": "The learned potential PET-MAD began 36 scans and 80 guesses with the bonds half made, and refined the lowest, which it also tried at 24 other places. Another learned potential climbed from 32 copies of the lowest tops. DFT tried 3 of the lowest paths, and a lower one may exist. Moves between sites and conformers are taken to be faster than the step. One calculator jumped between all these structures, which is the likely cause of any warning on its trajectory's energy.", "known_errors": ["Against 15 barriers of small molecules on Ru, Rh, Ir and NiAl, derived from measurements (three are those of functionals that match molecular beams, one of them RPBE), the mean absolute error was 0.41 eV (46% of the mean size) in rev-vdW-DF2, 0.50 (55%) in r²SCAN+rVV10, 0.35 (39%) in optB88-vdW and 0.16 (18%) in RPBE. On average rev-vdW-DF2 put the 7 from the gas 0.56 eV (77%) too low, the 5 splittings on the surface 0.29 eV (31%) too low and the 3 recombinations 0.28 eV (22%) too high. In rev-vdW-DF2, 29 differences between them of over 0.2 eV (0.87 on average) were 58% off, and 86% had the right sign. So rev-vdW-DF2 missed our pass mark (0.2 eV and 25%, with differences under 50% off and 85% right in sign). RPBE met it. Trends between faces are barely tested. No measured case had a halogen, a precursor or a large ligand, or was on Mo or a silicide.", "In all 26 whole reactions that were checked against tabulated enthalpies (of metal halides, carbonyls and RuO₄), all four methods put the way from the gaseous precursor to the film too far uphill, by a mean 1.6 to 1.9 eV a molecule (47% to 57% of the mean size). Their spread doesn't show this error, and how it's shared among the steps is unknown.", "A random 162 steps were searched again on PET-MAD alone, about three times as hard and from another seed. In rev-vdW-DF2 its top was over 0.1 eV lower (about 14% of a typical barrier) in 24, and that much higher in 11. Only 10 of the lower ones were converged saddles that lead to the products, and those were at most 0.5 eV lower.", "As a test of the program alone, VASP made r²SCAN+rVV10 single points on the same structures for 1099 steps of smaller fragments without spin. Its barriers differed from our DFT code's by a mean 0.004 eV (0.6% of their mean size), and by at most 0.03."], "outcome": "The top is a saddle that was converged on DFT's forces, with a negative curvature along its mode. DFT relaxations from its two sides gave the structures before and after it. Those could stop at 0.05 eV/Å, so either may be a shelf and no true minimum. The Al–H distance is already 2.08 Å in the minimum before this saddle, which is past what counts as a bond. ", "top_above_the_reactants_eV": {"rev-vdW-DF2": -0.14, "r²SCAN+rVV10": -0.25, "optB88-vdW": -0.02, "RPBE": 0.35, "range": "0.60 eV, 316% of their mean size (0.23 eV without RPBE)"}, "reaction_energy_eV": {"rev-vdW-DF2": -0.83, "r²SCAN+rVV10": -0.99, "optB88-vdW": -0.71, "RPBE": -0.73, "range": "0.28 eV, 34% of their mean size (0.28 eV without RPBE)", "signs": "agree"}, "rates": {"about": "By transition-state theory, at kT/h over the highest in free energy of the top and the two sides, with no tunnelling, diffusion or count of equivalent paths. Where two fragments meet, a constant is per site, and is to be multiplied by both coverages. The adsorbate's atoms vibrate harmonically on a rigid slab, with imaginary modes and those under 50 cm⁻¹ raised to that, which understates the entropy of what is loosely bound.", "°C": [200, 300, 400], "forward": {"rev-vdW-DF2_zero_point_change_to_the_top_eV": -0.07, "rev-vdW-DF2_prefactor_over_the_top_at_300_°C_per_s": "7.1e+11", "log10_rate_constant_per_s": {"rev-vdW-DF2": [13.0, 13.1, 13.1], "r²SCAN+rVV10": [13.0, 13.1, 13.1], "optB88-vdW": [12.7, 12.6, 12.5], "RPBE": [8.9, 9.4, 9.8], "range": [4.1, 3.7, 3.3], "range_without_RPBE": [0.3, 0.5, 0.6]}}, "backward": {"rev-vdW-DF2_zero_point_change_to_the_top_eV": -0.07, "rev-vdW-DF2_prefactor_over_the_top_at_300_°C_per_s": "1.4e+12", "log10_rate_constant_per_s": {"rev-vdW-DF2": [4.5, 6.1, 7.3], "r²SCAN+rVV10": [2.8, 4.7, 6.1], "optB88-vdW": [5.5, 6.7, 7.5], "RPBE": [1.4, 3.3, 4.7], "range": [4.1, 3.4, 2.8], "range_without_RPBE": [2.7, 2.0, 1.4]}}}, "in_rev-vdW-DF2": {"apart": {"Ni(tmeda)Cl*": "Ni to 2 Al and 2 Ni; N to 1 Al; Cl to 1 Ni", "AlH(CH3)2Cl*": "Cl to 1 Al; H to 1 Al", "Al(CH3)2Cl*": "Al to 1 Al and 1 Ni; Cl to 1 Al", "NiH(tmeda)Cl*": "Ni to 1 Al and 2 Ni; Cl to 1 Al; H to 1 Ni"}, "along_the_path": {"before": {"eV_against_the_top_on_the_structures_mesh": -0.01, "parting_Al27–H37_Å": 2.08, "forming_Ni1–H37_Å": 2.67, "bonded": "Ni to 2 Al and 1 Ni; N to 1 Al; Cl to 1 Al (×2); Al to 2 Al and 2 Ni; C to 1 Ni; H to 1 Ni"}, "top": {"eV_against_the_top_on_the_structures_mesh": 0.0, "parting_Al27–H37_Å": 2.43, "forming_Ni1–H37_Å": 2.28, "bonded": "Ni to 2 Al and 1 Ni; N to 1 Al; Cl to 1 Al (×2); Al to 2 Al and 2 Ni; C to 1 Ni; H to 1 Al and 1 Ni"}, "after": {"eV_against_the_top_on_the_structures_mesh": -0.34, "parting_Al27–H37_Å": 4.13, "forming_Ni1–H37_Å": 1.59, "bonded": "Ni to 2 Al and 1 Ni; N to 1 Al; Cl to 1 Al (×2); Al to 2 Al and 2 Ni; C to 1 Ni; H to 1 Ni"}}, "at_the_top": {"bonds_to_the_slab_Å": {"Ni1–Ni(s)": [2.31], "Ni1–Al(s)": [2.33, 2.48], "N17–Al(s)": [2.26], "Cl26–Al(s)": [2.37], "Al27–Ni(s)": [2.45, 2.46], "Al27–Al(s)": [2.91, 2.98], "C28–Ni(s)": [2.19], "Cl36–Al(s)": [2.62], "H37–Ni(s)": [1.59], "H37–Al(s)": [2.01]}, "own_bonds_Å": {"Ni1–N6": 2.04, "C2–N6": 1.48, "N6–C7": 1.49, "N6–C11": 1.5, "C11–C14": 1.54, "C14–N17": 1.52, "N17–C18": 1.48, "N17–C22": 1.48, "Ni1–Cl26": 2.55, "Al27–C28": 2.17, "Al27–C32": 1.97, "Al27–Cl36": 2.3}, "bader_charge_e": -1.51, "bader_charges_e": {"Ni1": -0.38, "C2": 0.29, "N6": -0.92, "C7": 0.28, "C11": 0.29, "C14": 0.25, "N17": -1.07, "C18": 0.29, "C22": 0.28, "Cl26": -0.76, "Al27": 2.09, "C28": -0.58, "C32": -0.69, "Cl36": -0.85}, "work_function_eV": {"clean": 4.87, "with_it": 3.84}, "d_band_centre_of_the_bonded_atoms_when_clean_eV": -1.54, "largest_move_of_a_slab_atom_Å": 0.38, "wavenumbers_cm-1": "196i 55 59 63 65 75 85 88 91 98 113 126 130 135 136 144 159 168 177 183 193 199 209 214 225 233 263 274 275 292 303 316 327 352 370 387 428 451 456 493 507 537 555 617 646 670 685 753 785 850 951 967 994 1003 1024 1039 1071 1085 1126 1151 1163 1171 1171 1183 1210 1217 1271 1295 1334 1346 1371 1373 1386 1391 1394 1399 1410 1414 1416 1423 1424 1427 1431 1438 1442 1447 1452 1454 1459 2855 2856 2876 2885 2895 2904 2907 2915 2959 2976 2986 2989 2992 3000 3001 3004 3004 3020 3029 3038 3041 3049", "structure_Å": "Ni1 0.00 0.00 1.63; C2 1.19 -2.05 3.43; H3 0.35 -2.71 3.18; H4 1.59 -2.32 4.43; H5 1.97 -2.21 2.67; N6 0.73 -0.64 3.42; C7 -0.39 -0.53 4.38; H8 -0.06 -0.83 5.40; H9 -0.75 0.51 4.42; H10 -1.21 -1.18 4.06; C11 1.83 0.27 3.87; H12 1.41 1.28 3.83; H13 2.05 0.05 4.94; C14 3.11 0.14 3.03; H15 2.87 -0.41 2.10; H16 3.84 -0.48 3.57; N17 3.83 1.41 2.62; C18 5.22 1.35 3.13; H19 5.22 1.30 4.24; H20 5.76 2.26 2.82; H21 5.73 0.48 2.71; C22 3.21 2.67 3.10; H23 3.81 3.51 2.73; H24 2.20 2.78 2.70; H25 3.19 2.70 4.21; Cl26 -0.66 2.34 2.41; Al27 -4.14 -1.67 2.01; C28 -6.01 -2.74 2.30; H29 -6.67 -1.94 2.66; H30 -5.38 -3.06 3.15; H31 -6.63 -3.62 2.11; C32 -4.25 -0.33 3.46; H33 -3.38 0.34 3.45; H34 -4.32 -0.81 4.45; H35 -5.15 0.30 3.33; Cl36 -2.72 -3.36 2.65; H37 -2.08 -0.76 1.10; Al(s) 1.58 -0.14 -0.08; Al(s) -0.70 -1.77 0.05; Ni(s) -0.88 0.79 -0.35; Al(s) 3.92 1.51 0.36; Al(s) -0.79 3.21 0.21; Al(s) -5.52 -0.06 -0.08; Al(s) -3.07 -3.54 0.06; Ni(s) -3.12 -0.93 -0.09; Ni(s) -5.47 -2.60 0.18"}}, "notes": ["Whatever has over nine atoms other than H is in a wider cell than the rest. Each energy is taken against its own cell's clean slab.", "Past the top further bonds part, to give NiH(tmeda)* + Al(CH3)2Cl* + Cl*, so the path doesn't end at the equation's products, and any backward rate follows only from detailed balance.", "In rev-vdW-DF2, r²SCAN+rVV10 the top lies below the reactants or the products, so the barrier is only the rise to the higher of those."], "run_times": ["a search for a fragment's poses with the learned potential PET-MAD (138 atoms): 1,000 s on 16 vCPUs (AMD EPYC).", "a search for a step's saddles with the learned potential PET-MAD (149 atoms): 3,866 s on 16 vCPUs (AMD EPYC).", "rev-vdW-DF2 search for a saddle and its ends in our DFT code, with the learned potential PET-MAD choosing the steps, 4 runs (149 atoms): 453 to 20,910 s each on 16 vCPUs (AMD EPYC, Intel Xeon).", "rev-vdW-DF2 relaxation of a slab in our DFT code (112 atoms): 39 s on 16 vCPUs (AMD EPYC).", "rev-vdW-DF2 single point on a slab in our DFT code, with a search for lower electronic states, 3 runs (112 to 149 atoms): 30 to 362 s each on 16 vCPUs (AMD EPYC).", "r²SCAN+rVV10 single point on a slab in our DFT code, with a search for lower electronic states, 2 runs (112 to 149 atoms): 181 to 262 s each on 16 vCPUs (AMD EPYC).", "optB88-vdW single point on a slab in our DFT code, with a search for lower electronic states, 2 runs (112 to 149 atoms): 49 to 104 s each on 16 vCPUs (AMD EPYC, Intel Xeon).", "RPBE single point on a slab in our DFT code, with a search for lower electronic states, 2 runs (112 to 149 atoms): 39 to 132 s each on 16 vCPUs (AMD EPYC, Intel Xeon).", "searches for saddles and their ends with a learned potential, and not DFT (149 atoms): 14 s on one shared H100.", "rev-vdW-DF2 force constants of an adsorbate by finite differences in our DFT code, 7 runs (149 atoms): 759 to 3,325 s each on 16 vCPUs (AMD EPYC, Intel Xeon)."]}